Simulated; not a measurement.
{"formula": "SrCO3", "space_group": "Pmmn", "property": "relaxed structure and formation energy", "method": {"name": "r²SCAN", "program": "dft", "known_error": "On oxides and halides in our tests, it missed measured formation enthalpies by 0.07 eV per atom and volumes by 1% on average. Its competing phases and elements may have used one too. Put on one zero, their energies agreed within 0.13 meV per atom in nine of ten, but about one magnetic run in fifty ended in another state."}, "notes": ["A learned potential took the relaxation's first steps, and DFT finished it. No distortion of lower symmetry was looked for, except any that an order of spins or orbitals brings, so the crystal may be unstable against one.", "The hull is built from a list of measured and predicted phases of these elements, in the same method. Most of those were relaxed by a learned potential and then loosely by DFT, which in a few left the potential's cell as it was.", "A label such as O1 counts that element's sites, in the structure's order.", "The gap in r²SCAN is typically 20 to 30% too narrow, by our tests."], "caution": "Some of these results are doubtful; see the notes after them.", "values": {"formation_energy_eV_per_atom": -2.372, "energy_above_hull_meV_per_atom": 91, "cohesive_energy_eV_per_atom": 5.96, "band_gap_eV": 5.32, "gap_is_direct": false, "least_direct_gap_eV": 5.46, "density_g_per_cm3": 4.22, "volume_Å3_per_atom": 11.63, "magnetic_order": "none", "dimensions_of_bonding": 3, "is_polar": false, "nearest_neighbours_Å": {"C–O": 1.28, "Sr–O": 2.61}, "neighbours": {"Sr": "12 O at 2.61 to 2.95 Å [distorted SrO₁₂ anticuboctahedron]", "C": "3 O (2 at 1.28 and 1 at 1.29 Å)", "O1": "1 C at 1.29 Å and 4 Sr (2 at 2.63 and 2 at 2.89 Å)", "O2": "1 C at 1.28 Å and 4 Sr (1 at 2.61, 1 at 2.74 and 2 at 2.95 Å)"}, "shortest_distances_of_other_pairs_Å": {"Sr–C": 3.04, "Sr–Sr": 3.77}, "lowest_mixture_of_other_formulas": [{"formula": "CO2", "space_group": "Pa-3", "share_of_atoms": 0.6, "formation_energy_eV_per_atom": -1.365, "structure_is_from": "the Materials Project"}, {"formula": "SrO", "space_group": "Fm-3m", "share_of_atoms": 0.4, "formation_energy_eV_per_atom": -2.976, "structure_is_from": "the Materials Project"}], "energy_above_that_mixture_meV_per_atom": -363}, "measured": ["Measured on SrCO3 (strontianite, Pnma): density 3.7 g/cm³.", "Measured on SrCO3 (Pnma): density 3.7 g/cm³ (288 to 298 K).", "Measured on SrCO3 (Pnma): formation enthalpy -290.9 kcal/mol (298 K).", "Measured on SrCO3 (Pnma): formation enthalpy -1220.1 kJ/mol (298 K).", "Measured on SrCO3 (strontianite, Pnma): formation enthalpy -1218.7 kJ/mol (298 K).", "Measured on SrCO3 (Pnma): volume 12.95 Å³/atom (diffraction).", "Measured on SrCO3 (Pnma): volume 12.76 Å³/atom (diffraction).", "Measured on SrCO3 (Pnma): volume 12.84 Å³/atom (diffraction)."], "structure": {"origin_choice": 2, "cell": {"a": 5.014, "b": 5.212, "c": 4.449}, "sites": [["Sr", "2a", 0.25, 0.25, 0.1191], ["C", "2b", 0.25, 0.75, 0.4941], ["O", "2b", 0.25, 0.75, 0.2034], ["O", "4e", 0.25, 0.5356, 0.6361]], "relaxed_in": "r²SCAN", "before_relaxation": {"source": "a calculated one from the Open Quantum Materials Database", "space_group": "Pmmn", "origin_choice": 2, "cell": {"a": 4.804, "b": 5.198, "c": 4.434}, "sites": [["Sr", "2a", 0.25, 0.25, 0.1187], ["C", "2b", 0.25, 0.75, 0.4923], ["O", "2b", 0.25, 0.75, 0.1985], ["O", "4e", 0.25, 0.5341, 0.6364]]}}, "notes_on_the_results": {"notes": ["In a separate calculation of its elastic constants at 0 K, a strain lowered the structure's energy, so it came out mechanically unstable. These values are for it undistorted.", "The formation energy is relative to fcc Sr (ferromagnetic in r²SCAN, unlike the real metal; the moments lower it by about 8 meV per atom), graphite and O₂ molecules.", "The crystal lies 91 meV per atom above another structure of this formula, a measured one (COD 9008198) in space group Pnma. That structure has a formation energy of −2.464 eV per atom and 12.9 Å³ per atom, and is listed with 20 atoms in its primitive cell. On its own mesh of k-points, that structure's gap is 5.1 eV in r²SCAN.", "No moments survive from a start with parallel spins.", "The band gap is indirect, from the zone-boundary point k = (0, 0, 0.5) to a point near k = (0.21, 0.3, 0). The least direct gap lies at a point near k = (0.39, 0, 0.5). Here k is in the reciprocal axes of the conventional cell."]}, "run_times": {"relaxation_and_ground_state": ["r²SCAN single point, 2 runs (10 atoms): 8 s (96 k-points, spin-polarised) and 10 s (300 k-points) on 4 vCPUs (AMD EPYC).", "r²SCAN relaxation (10 atoms, 96 k-points, 7 steps): 10 s on 4 vCPUs (AMD EPYC).", "r²SCAN single point with band energies, 3 runs (10 atoms, 96 k-points): from 3 s (bands at 7 k-points) to 11 s (bands at 92 k-points) on 4 vCPUs (AMD EPYC), summing to 22 s.", "Together these used 3.3 vCPU-minutes."]}}